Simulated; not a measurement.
{"material": "amorphous SiO₂/largely crystalline HfO₂ with an oxide layer of 75% Ta and 25% Y", "family": "dipole layers between amorphous silica and largely crystalline hafnia", "design": {"dopant": "Ta", "codopant": "Y", "share": 25}, "added_cations_1e14_per_cm2": {"Ta": 5.44, "Y": 1.81}, "method": "Learned potentials made this structure. NEP89 quenched the two films, and PET-MAD relaxed them, and then, with every mass set to 25 u, melted the middle of the stack at 5000 K, held it at 3200 K for 4.5 ps, cooled it to 1400 K in 9 ps and then to 100 K, and relaxed it. r²SCAN at 500 eV (PAW, Γ point, dipole correction) then relaxed it for up to 12 steps, towards 0.12 eV/Å. Atoms tagged 0 stayed where the potentials put them, and those tagged 2 moved as one body. The undoped stacks' and crystalline oxides' values were calculated beforehand in the DFT code, with the same PAW files. A threshold shift is the vacuum step of a blank, which is the same stack with a layer of HfO₂, less this stack's.", "check_against_measurements": "This method missed its check: for six elements, differences between mean shifts were 0.32 V off, where 0.25 was allowed and predicting no change gives 0.44. That supports a large change's direction, and not its size. The other quantities are unchecked. Measured with Y alone, in other stacks: −0.14 V for 0.1 nm of its oxide, and −0.22 V for 0.7 nm (Zheng et al., IEEE Transactions on Electron Devices, 2022).", "limits": "There is no silicon channel, gate metal or fixed charge, and the layer was put at the interface by hand. The potentials have no explicit long-range electrostatics. PET-MAD's energies favour large dipoles more than r²SCAN's do, so it probably exaggerates differences between layers. The slab's free faces can set its gap. The melt's height is fixed by an assumed volume for each oxide, which the added thickness mostly repeats.", "note": "This is one small glass. Its step scatters from glass to glass by 0.6 to 1.2 V, depending on the layer, so only the mean of many is a prediction. A state's shares are as the DFT code divides it among the atoms, and another division would give other shares.", "zero_of_the_shifts": "The blank only adds HfO₂ to HfO₂, which should shift nothing, yet its vacuum step lies 0.26 ± 0.05 V from that of the stack with no layer, for an unknown cause. So the zero of these shifts is unsure by about that much, and those from the blank were mostly more negative than the measured ones. This layer's mean shift is negative from the blank and positive from the stack with no layer, so the calculation doesn't show which way it moves a threshold.", "threshold_shift_of_all_cells_V": {"mean": -0.207, "standard_error": 0.069, "cells": 126, "mean_from_the_stack_with_no_layer": 0.056}, "r2SCAN": {"vacuum_step_hafnia_less_silica_eV": -0.343, "slab_gap_eV": 3.41, "highest_filled_state_shares": {"O": 0.95, "Si": 0.0, "Hf": 0.04, "Ta": 0.0, "Y": 0.0}, "lowest_empty_state_shares": {"O": 0.39, "Si": 0.0, "Hf": 0.03, "Ta": 0.55, "Y": 0.03}, "threshold_shift_V": -0.712, "largest_force_left_eV_per_angstrom": 0.076, "dopants": {"Ta": {"effective_coordination_number": 5.0, "oxygen_bond_angstrom": 1.935, "share_of_its_oxygens_on_Si": 0.0, "share_of_its_oxygens_on_Hf": 0.67}, "Y": {"effective_coordination_number": 5.35, "oxygen_bond_angstrom": 2.269, "share_of_its_oxygens_on_Si": 0.08, "share_of_its_oxygens_on_Hf": 0.42}}, "Si_O_Si_bridges": 48, "oxygens_on_one_Si": 0, "O_O_bonds": 0}, "structure_from_the_learned_potentials": {"cell_angstrom": [10.5, 10.5, 30.0], "elements": "O Si O O O Si Si Si Si O O Si O O Si O O Si O O O Si O O O O O Si Si Si O O O O O Si O Si O Si O O O Si Si O O O Si Si O O Si O Si O O O O O O Si O O Si O O O O O O Si Hf O O Hf O Hf O Hf O O Hf O Hf O O O O O Hf Hf Hf O O Hf O O O Hf O Hf O Hf O O O O Hf Hf Hf Hf O Hf O O O Hf O O O O O Hf O Hf O O O O Hf O O O O Hf O O O O O Hf O O O O Ta Y O Ta O O O O O O O O O O Ta O O Ta Ta O Y O O Ta", "tags": "00010110100001111010110111100011010001011100000110011110100001100101011122221121112222111111222122112222111122111222211221212211111221112122221111111111111111111111111111", "positions_angstrom": [[9.705, 2.914, 5.378], [5.353, 4.503, 6.788], [2.316, 9.972, 5.902], [6.132, 3.694, 10.68], [0.91, 6.389, 7.718], [9.214, 6.237, 11.887], [5.259, 10.386, 11.76], [0.956, 6.766, 6.119], [1.627, 7.001, 11.724], [6.154, 0.969, 7.984], [7.594, 1.298, 5.816], [10.492, 2.656, 8.528], [0.578, 3.699, 7.432], [7.665, 8.629, 10.369], [4.957, 2.653, 11.089], [1.528, 7.233, 10.131], [2.183, 10.043, 10.293], [9.18, 1.547, 6.154], [5.271, 10.026, 10.171], [6.654, 5.392, 6.409], [1.004, 3.774, 11.78], [2.292, 9.857, 11.909], [1.204, 1.643, 8.906], [0.987, 0.108, 12.533], [8.176, 7.315, 12.57], [5.64, 1.452, 11.965], [6.415, 5.819, 14.356], [7.882, 5.614, 7.415], [3.874, 9.891, 6.439], [2.011, 6.292, 8.904], [0.205, 6.646, 12.368], [6.427, 6.267, 10.078], [5.508, 2.968, 6.272], [2.717, 5.758, 11.917], [10.183, 0.298, 5.805], [0.75, 9.684, 6.368], [4.953, 0.424, 5.736], [7.747, 7.175, 9.677], [9.308, 1.839, 7.753], [2.354, 4.326, 11.115], [10.154, 0.071, 10.27], [3.507, 3.305, 11.444], [0.666, 5.363, 5.296], [6.073, 1.426, 6.418], [3.725, 6.947, 6.601], [9.153, 5.271, 6.57], [5.13, 4.514, 8.41], [2.19, 4.803, 9.57], [9.954, 3.411, 11.468], [10.303, 4.247, 6.111], [4.221, 5.457, 6.144], [9.866, 3.328, 9.854], [0.987, 0.083, 9.326], [8.882, 9.9, 12.428], [6.315, 4.736, 9.496], [3.804, 10.355, 8.003], [9.6, 1.957, 12.098], [2.442, 7.147, 5.665], [4.506, 8.368, 6.364], [0.769, 9.697, 8.001], [0.193, 8.203, 5.902], [7.762, 8.808, 11.998], [6.305, 9.363, 12.487], [7.91, 7.113, 8.065], [4.909, 0.551, 8.953], [2.268, 8.295, 12.402], [7.689, 4.542, 8.636], [4.46, 1.905, 9.698], [3.37, 6.848, 8.198], [3.76, 10.3, 12.39], [9.089, 6.483, 10.29], [10.018, 0.403, 11.858], [0.956, 6.658, 24.266], [0.948, 2.656, 22.698], [0.956, 5.181, 22.882], [4.454, 1.404, 24.278], [9.702, 8.714, 21.042], [6.437, 5.256, 19.293], [2.706, 5.508, 24.698], [0.973, 2.274, 20.631], [5.424, 7.021, 17.923], [2.664, 9.002, 21.104], [6.203, 4.067, 23.172], [6.206, 0.256, 24.704], [0.952, 1.401, 24.277], [7.952, 10.435, 22.883], [6.107, 1.412, 20.82], [4.477, 9.262, 19.06], [4.812, 1.675, 18.636], [2.918, 2.485, 16.596], [6.111, 0.163, 19.223], [4.415, 2.569, 20.51], [7.954, 6.657, 24.268], [4.45, 7.905, 22.69], [0.954, 10.436, 22.876], [9.318, 0.359, 18.522], [2.703, 2.698, 24.652], [7.949, 2.657, 22.692], [0.541, 3.826, 16.102], [7.822, 8.025, 20.55], [6.206, 7.947, 24.646], [7.953, 1.406, 24.276], [4.455, 10.432, 22.889], [2.704, 4.066, 23.176], [2.773, 1.442, 20.646], [7.659, 7.608, 16.256], [2.304, 5.612, 17.433], [5.858, 10.019, 17.075], [6.204, 9.319, 23.174], [9.703, 9.322, 23.162], [9.206, 7.664, 17.537], [4.627, 3.128, 17.189], [9.78, 1.172, 20.329], [4.454, 6.652, 24.273], [2.698, 7.95, 24.643], [9.696, 2.702, 24.654], [7.95, 7.907, 22.683], [1.027, 7.922, 20.482], [4.521, 4.255, 18.976], [9.705, 5.512, 24.696], [4.453, 5.181, 22.883], [9.768, 3.598, 21.121], [9.704, 7.952, 24.633], [4.421, 7.989, 20.618], [4.45, 2.653, 22.693], [2.702, 9.318, 23.168], [0.604, 6.053, 20.019], [5.894, 2.371, 15.885], [3.069, 6.769, 19.925], [2.052, 5.8, 14.55], [2.166, 5.071, 19.416], [9.705, 0.258, 24.694], [6.204, 5.506, 24.696], [6.209, 9.26, 20.983], [2.664, 3.951, 21.029], [8.022, 2.632, 20.542], [2.699, 0.255, 24.697], [4.652, 4.691, 15.701], [7.953, 5.184, 22.88], [0.956, 7.906, 22.679], [6.201, 2.698, 24.647], [9.702, 4.069, 23.177], [6.103, 6.728, 20.638], [4.744, 7.571, 15.502], [0.435, 8.526, 18.617], [1.003, 0.51, 18.225], [6.235, 6.46, 16.138], [8.747, 3.838, 16.902], [0.65, 7.732, 16.14], [4.642, 8.708, 17.189], [6.262, 3.96, 20.971], [8.092, 3.675, 14.808], [2.897, 9.256, 16.77], [9.71, 5.83, 16.867], [5.238, 3.816, 13.132], [6.71, 4.858, 17.13], [1.098, 0.624, 15.722], [7.919, 9.353, 18.976], [7.655, 1.428, 18.801], [8.168, 6.726, 19.053], [1.025, 9.576, 16.817], [7.997, 4.003, 19.092], [9.042, 4.624, 12.084], [1.105, 2.158, 16.962], [1.079, 5.771, 16.103], [9.532, 9.633, 16.838], [4.093, 5.798, 13.887], [1.263, 3.185, 18.778], [9.647, 1.926, 17.243], [6.263, 3.776, 14.658]]}, "structure_after_r2SCAN": {"cell_angstrom": [10.5, 10.5, 30.0], "elements": "O Si O O O Si Si Si Si O O Si O O Si O O Si O O O Si O O O O O Si Si Si O O O O O Si O Si O Si O O O Si Si O O O Si Si O O Si O Si O O O O O O Si O O Si O O O O O O Si Hf O O Hf O Hf O Hf O O Hf O Hf O O O O O Hf Hf Hf O O Hf O O O Hf O Hf O Hf O O O O Hf Hf Hf Hf O Hf O O O Hf O O O O O Hf O Hf O O O O Hf O O O O Hf O O O O O Hf O O O O Ta Y O Ta O O O O O O O O O O Ta O O Ta Ta O Y O O Ta", "tags": "00010110100001111010110111100011010001011100000110011110100001100101011122221121112222111111222122112222111122111222211221212211111221112122221111111111111111111111111111", "positions_angstrom": [[9.705, 2.914, 5.378], [5.353, 4.503, 6.788], [2.316, 9.972, 5.902], [6.139, 3.7, 10.693], [0.91, 6.389, 7.718], [9.214, 6.225, 11.895], [5.272, 10.372, 11.749], [0.956, 6.766, 6.119], [1.63, 6.998, 11.739], [6.154, 0.969, 7.984], [7.594, 1.298, 5.816], [10.492, 2.656, 8.528], [0.578, 3.699, 7.432], [7.68, 8.623, 10.37], [4.98, 2.648, 11.118], [1.537, 7.224, 10.14], [2.188, 10.046, 10.287], [9.18, 1.547, 6.154], [5.281, 10.015, 10.157], [6.654, 5.392, 6.409], [1.025, 3.752, 11.772], [2.295, 9.867, 11.904], [1.204, 1.643, 8.906], [0.998, 0.131, 12.525], [8.171, 7.302, 12.572], [5.674, 1.431, 11.955], [6.427, 5.756, 14.49], [7.882, 5.614, 7.415], [3.874, 9.891, 6.439], [2.011, 6.292, 8.904], [0.204, 6.642, 12.37], [6.426, 6.267, 10.064], [5.508, 2.968, 6.272], [2.712, 5.759, 11.974], [10.183, 0.298, 5.805], [0.75, 9.684, 6.368], [4.953, 0.424, 5.736], [7.754, 7.17, 9.679], [9.308, 1.839, 7.753], [2.376, 4.34, 11.14], [10.155, 0.064, 10.27], [3.547, 3.336, 11.46], [0.666, 5.363, 5.296], [6.073, 1.426, 6.418], [3.725, 6.947, 6.601], [9.153, 5.271, 6.57], [5.13, 4.514, 8.41], [2.21, 4.815, 9.589], [9.969, 3.404, 11.471], [10.303, 4.247, 6.111], [4.221, 5.457, 6.144], [9.873, 3.334, 9.851], [0.986, 0.083, 9.33], [8.894, 9.887, 12.423], [6.315, 4.731, 9.499], [3.804, 10.355, 8.003], [9.603, 1.952, 12.089], [2.442, 7.147, 5.665], [4.506, 8.368, 6.364], [0.769, 9.697, 8.001], [0.193, 8.203, 5.902], [7.771, 8.798, 11.998], [6.311, 9.345, 12.478], [7.91, 7.113, 8.065], [4.909, 0.551, 8.953], [2.243, 8.312, 12.401], [7.689, 4.542, 8.636], [4.467, 1.896, 9.722], [3.37, 6.848, 8.198], [3.771, 10.296, 12.373], [9.085, 6.465, 10.296], [10.023, 0.4, 11.859], [1.031, 6.676, 24.468], [1.022, 2.674, 22.9], [1.031, 5.199, 23.085], [4.529, 1.422, 24.481], [9.774, 8.73, 21.229], [6.504, 5.246, 19.469], [2.78, 5.526, 24.901], [1.042, 2.302, 20.841], [5.505, 6.975, 18.05], [2.738, 9.008, 21.293], [6.278, 4.085, 23.374], [6.281, 0.274, 24.907], [1.027, 1.419, 24.48], [8.027, 10.453, 23.086], [6.163, 1.409, 21.019], [4.588, 9.216, 19.23], [4.886, 1.669, 18.832], [2.987, 2.47, 16.811], [6.176, 0.159, 19.429], [4.484, 2.581, 20.711], [8.029, 6.675, 24.471], [4.525, 7.923, 22.893], [1.029, 10.454, 23.079], [9.392, 0.324, 18.744], [2.778, 2.716, 24.855], [8.024, 2.676, 22.895], [0.591, 3.781, 16.276], [7.888, 8.017, 20.745], [6.281, 7.965, 24.848], [8.028, 1.424, 24.479], [4.53, 10.45, 23.092], [2.779, 4.084, 23.379], [2.844, 1.471, 20.853], [7.747, 7.531, 16.388], [2.344, 5.593, 17.591], [5.925, 9.999, 17.232], [6.278, 9.337, 23.376], [9.778, 9.34, 23.365], [9.263, 7.635, 17.718], [4.71, 3.093, 17.376], [9.867, 1.186, 20.523], [4.529, 6.67, 24.476], [2.772, 7.968, 24.846], [9.771, 2.72, 24.857], [8.024, 7.925, 22.886], [1.094, 7.928, 20.687], [4.593, 4.249, 19.148], [9.78, 5.53, 24.899], [4.528, 5.199, 23.086], [9.83, 3.615, 21.309], [9.779, 7.971, 24.836], [4.486, 7.996, 20.826], [4.525, 2.672, 22.896], [2.777, 9.336, 23.371], [0.697, 6.053, 20.232], [5.944, 2.336, 16.038], [3.167, 6.778, 20.069], [2.055, 5.784, 14.696], [2.251, 5.086, 19.598], [9.78, 0.276, 24.896], [6.279, 5.524, 24.899], [6.281, 9.261, 21.185], [2.74, 3.979, 21.22], [8.104, 2.639, 20.734], [2.774, 0.274, 24.9], [4.692, 4.626, 15.833], [8.028, 5.203, 23.083], [1.031, 7.925, 22.882], [6.276, 2.716, 24.85], [9.777, 4.087, 23.38], [6.162, 6.732, 20.796], [4.804, 7.532, 15.66], [0.481, 8.514, 18.817], [1.085, 0.481, 18.42], [6.299, 6.416, 16.281], [8.789, 3.783, 17.052], [0.675, 7.69, 16.345], [4.719, 8.684, 17.361], [6.343, 3.979, 21.162], [8.127, 3.642, 14.941], [2.948, 9.177, 16.984], [9.758, 5.777, 17.074], [5.27, 3.717, 13.242], [6.741, 4.808, 17.276], [1.168, 0.601, 15.93], [7.983, 9.322, 19.17], [7.731, 1.393, 19.019], [8.242, 6.708, 19.248], [1.083, 9.549, 17.019], [8.045, 3.97, 19.246], [9.058, 4.613, 12.092], [1.173, 2.134, 17.178], [1.106, 5.73, 16.279], [9.594, 9.614, 17.041], [4.091, 5.744, 14.07], [1.328, 3.183, 18.97], [9.714, 1.895, 17.465], [6.294, 3.719, 14.778]]}, "run_times": ["melt and quench of 2 cells with the learned potential PET-MAD, 64 runs (170 atoms): 2,291 to 6,774 s each on 4 vCPUs (AMD EPYC, Intel Xeon).", "r²SCAN relaxation, 128 runs (170 atoms): 118 to 1,296 s each on 16 vCPUs (AMD EPYC, Intel Xeon).", "HSE06 single point, 4 runs (170 atoms): 442 to 1,157 s each on 16 vCPUs (AMD EPYC)."]}